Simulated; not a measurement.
{"formula": "CaRu4Ge6", "space_group": "I-42m", "property": "electric field gradients and quadrupole couplings", "method": {"name": "r²SCAN", "program": "dft", "known_error": "In our tests on 74 crystals, 83 quadrupole couplings of various elements lay typically 10% from the measured ones, and within 25% four times in five, though small ones can be far off."}, "notes": ["The gradients are for atoms at rest. Vzz is the tensor's principal value of largest size. A coupling is the size of eQVzz/h, for the isotope's tabulated quadrupole moment Q (Stone, IAEA, INDC(NDS)-0833, 2021). A site's number counts its element's sites in the structure's order."], "caution": "Some of these results are doubtful; see the notes after them.", "values": {"sites": {"Ca": {"Vzz_1e21_V_per_m2": 3.37, "asymmetry": 0.0, "Vzz_axis": "along c", "isotope": "43Ca", "quadrupole_coupling_size_MHz": 3.33, "highest_NQR_line_MHz": 0.713}, "Ru": {"Vzz_1e21_V_per_m2": 6.75, "asymmetry": 0.07, "isotope": "101Ru", "quadrupole_coupling_size_MHz": 75.1, "highest_NQR_line_MHz": 22.5}, "Ge1": {"Vzz_1e21_V_per_m2": 12.1, "asymmetry": 0.73, "isotope": "73Ge", "quadrupole_coupling_size_MHz": 57.4, "highest_NQR_line_MHz": 9.13}, "Ge2": {"Vzz_1e21_V_per_m2": -18.4, "asymmetry": 0.16, "isotope": "73Ge", "quadrupole_coupling_size_MHz": 87.0, "highest_NQR_line_MHz": 14.5}}}, "structure": {"cell": {"a": 6.486, "c": 9.147}, "sites": [["Ca", "2a", 0, 0, 0], ["Ru", "8i", 0.1701, 0.1701, 0.4127], ["Ge", "4c", 0, 0.5, 0], ["Ge", "8i", 0.1794, 0.1794, 0.7023]], "relaxed_in": "r²SCAN", "starting_structure": "a calculated one from the Open Quantum Materials Database"}, "ground_state": {"method": "r²SCAN", "program": "dft", "energy_above_hull_meV_per_atom": 91, "magnetic_order": "none"}, "notes_on_the_results": {"notes": ["At Ru, Ge1 and Ge2, a coarser mesh of k-points may change the gradient by up to a quarter, or by 0.04 × 10²¹ V/m² where it is small."]}, "run_times": {"this_property": ["r²SCAN single point with electric field gradients (11 atoms, 10×10×10 k-mesh): 29 s on 16 vCPUs (Intel Xeon).", "r²SCAN single point with electric field gradients (11 atoms, 8×8×8 k-mesh): 21 s on 4 vCPUs (AMD EPYC).", "Together these used 9.1 vCPU-minutes."]}}